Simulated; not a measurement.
{"subject": "Segregation of Ti in place of Al to the Σ3 (112)[1-10] symmetric tilt boundary of RhAl (CsCl type)", "series": ["Guests in place of Al at the Σ3 (112)[1-10] symmetric tilt boundary of RhAl (CsCl type), in which the guest changes", "Ti in place of Al at the grain boundaries of RhAl (CsCl type), in which the boundary changes"], "method": "Plane-wave PAW r²SCAN, at a cutoff of 450 eV, with no spin–orbit coupling, zero-point energy or entropy. The periodic cell has 192 sites and one guest for every 0.87 nm² of the boundary, 9.9 Å from its images. Its size is fixed, and its second boundary, whose atoms are held, is 14.8 Å away. The learned potential PET-MAD proposed forms at the boundary from 30 starts. r²SCAN relaxed 3 of those forms, mostly the likeliest to be lowest. The perfect crystal, in a cell of 128 sites, was searched likewise. Throughout, the perfect crystal included, the guest replaces one Al atom. It may prefer another sort of site, which isn't compared here. A guest beside a vacancy wasn't tried, and a large one may lie lower there. Relaxations ran to 0.015 eV/Å, looser than the program's default, on 4 k-points with a Gaussian smearing of 0.25 eV. Each energy is a single point on 22 k-points, at a smearing of 0.15 eV, with a search for lower electronic states, extrapolated to no smearing. In those the program solves a few k-points and interpolates to the rest, which isn't its default, and the search's trials take a coarser mesh. The other cells' meshes are about as dense. The other methods are such single points on r²SCAN's lowest structures, scaled to their own volume of RhAl: PBEsol (360 eV, lengths × 0.9977) and RPBE (360 eV, lengths × 1.0142). Neighbours are an element's atoms up to 1.25 times as far as its nearest. A segregation energy is a form's energy less that of the guest's lowest form in the perfect crystal, so a negative one means that the boundary binds it. Whether the guest would dissolve or precipitate isn't tested.", "known_errors": "In our tests on 6 cases in conducting compounds, twice the area moved the lowest segregation energy by 0.03 eV on average (3% of the mean size, and at most 0.05 eV), and the change in the work of separation by 0.02 eV on average (2% of the mean size, and at most 0.03 eV). Harder searches on other potentials found a form over 0.05 eV lower, in the bulk or at the boundary, in 1 of 20 random cases, and on the faces in 1 of 20. The wider cells were of NiAl, RuAl and TiN, the searches were in those, ZrN and TaN, and neither had a silicide or an antisite.", "lab_check": "Too few measurements could be compared to pass or fail our segregation energies in conducting compounds. Against the only one, a loosely measured free energy in NiAl, r²SCAN bound the guest too strongly, by 438% of the measured size.", "clean_boundary": {"method": "r²SCAN", "crystal": "CsCl type", "sigma": 3, "disorientation_deg": 60.0, "energy_J_m2": 0.646, "excess_volume_A": 0.18, "work_of_separation_J_m2": 3.93, "roomiest_hole_radius_A": 1.9, "roomiest_hole_radius_in_the_bulk_A": 1.67, "repeat_in_coincidence_cells": 1, "found_by": "A search of 1,212 trials on interatomic potentials, ranked by the learned PET-MAD, varied the grains' slide, the boundary's number of atoms and its repeat, at the crystal's composition. r²SCAN relaxed the lowest candidates, and this is the lowest of those that ended soundly, or the simplest that ties with it."}, "in_the_perfect_crystal": [{"form": "in place of Al", "r²SCAN": {"site_without_the_guest": {"neighbours": "8 Rh at a mean 2.58 Å and 6 Al at a mean 2.98 Å", "Voronoi_volume_A3": 13.2}, "guest_to_neighbours_A": {"Rh": [2.59, 2.59, 2.59, 2.59, 2.59, 2.59, 2.59, 2.59], "Al": [2.99, 2.99, 2.99, 2.99, 2.99, 2.99]}, "guest_Voronoi_volume_A3": 13.4, "largest_move_of_the_host_A": 0.01, "guest_Bader_charge_e": 1.54}}], "at_the_boundary": [{"form": "in place of Al, 2.5 Å from the plane (the tightest site)", "such_places_per_nm2": 9.2, "r²SCAN": {"site_without_the_guest": {"neighbours": "8 Rh at a mean 2.59 Å and 6 Al at a mean 2.98 Å", "Voronoi_volume_A3": 13.3}, "guest_to_neighbours_A": {"Rh": [2.53, 2.53, 2.59, 2.59, 2.61, 2.65, 2.65, 2.65], "Al": [2.95, 2.95, 3.0, 3.0, 3.02, 3.04]}, "guest_Voronoi_volume_A3": 13.5, "largest_move_of_the_host_A": 0.03, "guest_Bader_charge_e": 1.54, "segregation_energy_eV": -0.23}}, {"form": "in place of Al, on the plane (the roomiest site)", "such_places_per_nm2": 4.6, "r²SCAN": {"site_without_the_guest": {"neighbours": "8 Rh at a mean 2.64 Å and 6 Al at a mean 3.03 Å", "Voronoi_volume_A3": 14.2}, "guest_to_neighbours_A": {"Rh": [2.55, 2.6, 2.65, 2.65, 2.65, 2.65, 2.66, 2.66], "Al": [3.03, 3.04, 3.04, 3.04, 3.06, 3.06]}, "guest_Voronoi_volume_A3": 14.2, "largest_move_of_the_host_A": 0.03, "guest_Bader_charge_e": 1.55, "segregation_energy_eV": -0.22}}, {"form": "in place of Al, 1.3 Å from the plane", "such_places_per_nm2": 9.2, "r²SCAN": {"site_without_the_guest": {"neighbours": "7 Rh at a mean 2.59 Å and 6 Al at a mean 2.93 Å", "Voronoi_volume_A3": 13.7}, "guest_to_neighbours_A": {"Rh": [2.57, 2.6, 2.6, 2.6, 2.61, 2.64, 2.65], "Al": [2.7, 2.98, 2.98, 3.0, 3.01, 3.01]}, "guest_Voronoi_volume_A3": 14.0, "largest_move_of_the_host_A": 0.07, "guest_Bader_charge_e": 1.5, "segregation_energy_eV": -0.11}}], "lowest_form": {"segregation_energy_eV": {"r²SCAN": -0.23, "PBEsol": -0.21, "RPBE": -0.19}, "agreement": "The methods agree on the sign. In r²SCAN, PBEsol and RPBE the boundary binds the guest. They span 0.04 eV, or 17% of the largest."}, "cohesion": {"method": "The cell is parted at the weakest cut that was found for the clean boundary (others may be as weak) by 13 Å of vacuum, with a dipole correction, and relaxed. The change in the work of separation is the guest's energy on the faces less that in its lowest form at the boundary (Rice and Wang's measure), so a positive one strengthens it and a negative one embrittles it. This is ideal brittle parting, with no plasticity, and it matters only as far as the guest gathers there. r²SCAN relaxed 3 of the potential's forms on the faces.", "lab_check": "Too few measurements could be compared to pass or fail our changes to cohesion in conducting compounds. r²SCAN had the right sign for 0 of 2 guests that mechanical tests find to strengthen NiAl's boundaries, or for 2 of 2 with the guest left where the cut finds it. No other compound was checked.", "with_the_guest_in_its_lowest_form_on_or_just_under_either_face": {"form": "in place of Al, 2.3 Å beneath the outermost plane of a face that ends in Al and Rh", "r²SCAN": {"site_without_the_guest": {"neighbours": "8 Rh at a mean 2.57 Å and 6 Al at a mean 2.97 Å", "Voronoi_volume_A3": 13.1}, "guest_to_neighbours_A": {"Rh": [2.35, 2.58, 2.6, 2.6, 2.6, 2.64, 2.64, 2.69], "Al": [2.9, 2.98, 2.98, 3.0, 3.0, 3.06]}, "guest_Voronoi_volume_A3": 13.3, "largest_move_of_the_host_A": 0.05, "guest_Bader_charge_e": 1.55, "change_in_work_function_eV": -0.03, "segregation_energy_eV": -0.42}, "change_in_work_of_separation_eV_per_guest": {"r²SCAN": -0.2, "PBEsol": -0.2, "RPBE": -0.17}, "at_this_coverage": {"r²SCAN": {"J_m2": -0.04, "percent_of_the_clean_work": -0.9}}, "agreement": "The methods agree on the sign. In r²SCAN, PBEsol and RPBE it lowers the work of separation of the boundary. They span 0.03 eV, or 15% of the largest."}, "with_the_guest_left_where_that_cut_finds_it": "the same form"}, "structure": {"about": "The lowest form at the boundary, relaxed in r²SCAN, in Å, from the guest outwards. The boundary is normal to z.", "cell": [[8.425, 5.159, 0.0], [-8.425, 5.159, 0.0], [0.0, 0.0, 29.547]], "atoms": "Ti 0.00 0.00 0.00; Rh -2.12 -0.86 1.09; Rh 2.12 -0.86 1.09; Rh 0.00 2.59 -0.05; Rh 0.00 -2.59 -0.05; Rh 0.00 0.84 2.47; Rh 0.00 -0.84 -2.51; Rh 2.12 0.89 -1.32; Rh -2.12 0.89 -1.32; Al -2.12 1.72 1.12; Al 2.12 1.72 1.12; Al 2.11 -1.70 -1.28; Al -2.11 -1.70 -1.28; Al 0.00 -1.74 2.47; Al 0.00 1.75 -2.49; Al 2.11 -3.46 1.12; Al -2.11 -3.46 1.12; Al -4.22 0.02 -0.03; Al 4.22 0.02 -0.03; Al 0.00 3.43 2.47; Al 0.00 -3.41 -2.49; Al 2.11 3.46 -1.27; Al -2.11 3.46 -1.27; Al 2.10 0.03 -3.72; Al -2.11 0.03 -3.72; Rh -2.11 -0.86 3.84; Rh 2.11 -0.86 3.84; Al -2.10 1.70 3.81; Al 2.10 1.70 3.81; Rh -4.21 -2.58 -0.05; Rh 4.21 -2.58 -0.05; Al 0.00 0.01 4.95; Rh -4.21 0.84 2.46; Rh 4.22 0.85 2.46; Rh 4.21 -0.83 -2.50; Rh 0.00 -4.32 2.46; Rh -4.22 -0.83 -2.50; Rh 2.10 -2.55 -3.73; Rh -2.11 -2.55 -3.73; Rh 0.00 4.32 -2.50; Rh 2.10 2.61 -3.72; Rh -2.11 2.61 -3.72; Rh 0.00 0.89 -4.94; Al 0.00 -5.15 -0.02; Al -4.23 -1.73 2.47; Al 4.23 -1.73 2.47; Al 4.22 1.75 -2.50; Al -4.22 1.75 -2.50; Al 0.00 -1.69 -4.95; Al -2.11 -3.46 3.80; Al 2.11 -3.46 3.80; Rh 0.00 -2.58 4.97; Rh 0.00 2.58 4.98; Al 0.00 3.47 -4.93; Rh -6.32 -0.85 1.08; Rh 6.32 -0.85 1.08; Al 4.21 0.01 4.94; Al -4.21 0.01 4.94; Rh 6.32 0.88 -1.32; Rh -6.32 0.88 -1.32; Rh 0.00 -4.27 -4.94; Rh 2.10 -0.83 -6.14; Rh 4.21 0.89 -4.94; Rh -2.11 -0.83 -6.14; Rh -4.22 0.89 -4.94; Rh 2.11 0.88 6.24; Rh -2.11 0.88 6.24; Al 4.21 -1.69 -4.93; Al -4.22 -1.69 -4.94; Al 2.10 1.76 -6.15; Al -2.11 1.76 -6.15; Al 2.10 -1.70 6.19; Al -2.11 -1.70 6.19; Rh 4.21 -2.58 4.97; Rh -4.21 -2.58 4.97; Al 0.00 -5.15 4.95; Al 6.32 0.03 -3.72; Al 2.10 -3.40 -6.15; Al -2.11 -3.40 -6.15; Al -6.32 0.03 -3.72; Al -0.01 0.04 -7.38; Al 2.10 3.46 6.19; Al -2.11 3.46 6.19; Rh -6.32 -0.86 3.84; Rh 6.32 -0.86 3.84; Rh 0.00 -0.84 7.42; Al 0.00 1.75 7.41; Rh -0.01 -2.54 -7.37; Rh -0.01 2.62 -7.37; Al 0.00 -3.41 7.41; Al 4.21 0.04 -7.38; Al -4.22 0.04 -7.38; Rh 4.21 -0.84 7.42; Rh -4.21 -0.84 7.42; Rh 0.00 4.32 7.42; Al 4.21 1.75 7.41; Al -4.21 1.75 7.41; Rh 2.10 0.90 -8.54; Rh -2.11 0.90 -8.54; Rh 6.31 -0.83 -6.14; Rh 4.21 -2.54 -7.37; Rh -6.32 -0.83 -6.14; Rh -4.22 -2.54 -7.36; Al 2.10 0.02 8.64; Al -2.11 0.02 8.64; Rh 6.32 0.88 6.24; Rh -6.32 0.88 6.24; Al -0.01 -5.12 -7.38; Al 2.10 -1.67 -8.59; Al -2.11 -1.67 -8.59; Rh 2.10 -2.55 8.64; Rh -2.11 -2.55 8.64; Rh 2.10 2.61 8.64; Rh -2.11 2.61 8.64; Al 2.10 3.49 -8.59; Al -2.11 3.49 -8.59; Rh -0.01 -0.80 -9.81; Rh 0.00 0.89 9.85; Al 0.00 -1.69 9.85; Al -0.01 1.77 -9.84; Al -0.01 -3.39 -9.84; Al 0.00 3.47 9.85; Rh 6.31 0.90 -8.54; Rh -6.33 0.90 -8.54; Al 6.32 0.02 8.64; Rh 4.20 -0.80 -9.81; Al -6.32 0.02 8.64; Rh -4.22 -0.80 -9.81; Rh 0.00 -4.27 9.85; Rh -0.01 4.36 -9.81; Rh 4.21 0.89 9.85; Rh -4.22 0.89 9.85; Al 4.21 -1.69 9.85; Al 4.20 1.77 -9.84; Al -4.22 -1.69 9.85; Al -4.22 1.77 -9.84; Al 2.10 0.08 -10.98; Al -2.11 0.08 -10.98; Rh 2.10 -0.83 11.06; Rh -2.11 -0.83 11.06; Al 2.10 1.76 11.06; Al -2.11 1.76 11.06; Rh 2.10 -2.52 -10.94; Rh -2.11 -2.52 -10.94; Rh 2.10 2.64 -10.94; Rh -2.11 2.64 -10.94; Al 2.10 -3.40 11.06; Al -2.11 -3.40 11.06; Al -0.01 0.04 12.29; Rh -0.01 0.94 -12.32; Al -0.01 -1.65 -12.32; Rh -0.01 -2.54 12.28; Rh -0.01 2.62 12.28; Al 6.31 0.08 -10.98; Al -6.33 0.08 -10.98; Rh 6.31 -0.83 11.06; Rh -6.32 -0.83 11.06; Al -0.01 3.51 -12.32; Al 4.21 0.04 12.29; Al -4.22 0.04 12.29; Rh -0.01 -4.22 -12.32; Rh 4.20 0.94 -12.32; Rh -4.22 0.94 -12.32; Al 4.20 -1.65 -12.32; Al -4.22 -1.65 -12.32; Rh 4.21 -2.54 12.28; Rh -4.22 -2.54 12.28; Al -0.01 -5.12 12.29; Rh 2.10 0.90 13.46; Rh -2.11 0.90 13.46; Al 2.10 -1.67 13.50; Al -2.11 -1.67 13.50; Al 2.10 0.08 -13.66; Al -2.11 0.08 -13.66; Rh 2.10 -2.52 -13.69; Rh -2.11 -2.52 -13.69; Rh 2.10 2.64 -13.69; Rh -2.11 2.64 -13.69; Al 2.10 3.49 13.50; Al -2.11 3.49 13.50; Rh -0.01 -0.80 14.72; Al -0.01 1.77 14.75; Rh 6.31 0.90 13.46; Rh -6.33 0.90 13.46; Al 6.31 0.08 -13.66; Al -6.33 0.08 -13.66; Al -0.01 -3.39 14.75; Rh 4.20 -0.80 14.72; Rh -4.22 -0.80 14.72; Rh -0.01 4.36 14.72; Al 4.20 1.77 14.75; Al -4.22 1.77 14.75"}, "run_times": ["relaxations with the learned potential PET-MAD, which propose the guest's sites, 3 runs (128 to 192 atoms): 67 to 127 s each on 16 vCPUs (AMD EPYC, Intel Xeon).", "r²SCAN relaxation, 7 runs (128 to 192 atoms): 104 to 395 s each on 8 vCPUs (AMD EPYC, Intel Xeon).", "r²SCAN single point, with a search for lower electronic states, in the DFT code (128 atoms): 32 s on one H100.", "r²SCAN single point, with a search for lower electronic states, in the DFT code, 6 runs (128 to 192 atoms): 211 to 2,221 s each on 16 vCPUs (AMD EPYC, AMD EPYC 9R45, Intel Xeon, Intel Xeon Platinum 8375C).", "PBEsol stresses of the perfect crystal, for its lattice, in the DFT code (2 atoms): 10 s on 16 vCPUs (AMD EPYC).", "PBEsol single point, with a search for lower electronic states, in the DFT code, 2 runs (128 to 192 atoms): 69 to 633 s each on 16 vCPUs (AMD EPYC, Intel Xeon).", "PBEsol single point, with a search for lower electronic states, in the DFT code, 4 runs (128 to 192 atoms): 21 to 29 s each on one H100.", "RPBE stresses of the perfect crystal, for its lattice, in the DFT code (2 atoms): 8 s on 16 vCPUs (AMD EPYC).", "RPBE single point, with a search for lower electronic states, in the DFT code, 2 runs (128 to 192 atoms): 166 to 714 s each on 16 vCPUs (Intel Xeon).", "RPBE single point, with a search for lower electronic states, in the DFT code, 2 runs (128 to 192 atoms): 17 to 28 s each on one H200.", "r²SCAN single point, with a search for lower electronic states, in the DFT code, 2 runs (192 atoms): 46 to 66 s each on one H200.", "r²SCAN relaxation (192 atoms): 16 s on one H100.", "r²SCAN relaxation, 4 runs (192 atoms): 243 to 974 s each on 16 vCPUs (AMD EPYC, Intel Xeon).", "RPBE single point, with a search for lower electronic states, in the DFT code, 2 runs (192 atoms): 31 to 38 s each on one H100."]}